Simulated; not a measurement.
{"fragment": "NiCp", "formula": "NiC5H5", "covered_by": "I*, 6 in the cell, or 3.7 a nm²", "abbreviations": {"Cp": "cyclopentadienyl, C5H5"}, "face": "NiAl(110)", "about": "Part of a network of reactions for the thermal atomic layer deposition of NiAl on itself. The slab was cut from the crystal at rev-vdW-DF2's lattice (a = 2.881 Å), and is 6.2 Å thick, with its lowest 50% of atoms held and Al and Ni outermost. In rev-vdW-DF2 it had the lowest surface energy of 8 endings of 5 low-index faces that aren't polar, each in its smallest cell, at chemical potentials midway between those of the film's equilibria with its two neighbouring solids. In rev-vdW-DF2's tests of this slab with Cl, CO and an adatom, a finer k-mesh than the energies' moved an energy of adsorption by up to 0.02 eV (1.2%), a wider cell (where the site was the same) by 0.01 eV (1.1%), and more held layers by 0.04 eV (2.9%), where the percentages are of those energies' mean size.", "method": "Plane-wave PAW DFT in our DFT code. rev-vdW-DF2 made the structures and vibrations, from starts that learned potentials proposed, and r²SCAN+rVV10, optB88-vdW and RPBE are single points on those structures. optB88-vdW is close kin to rev-vdW-DF2, so their agreement shows little. RPBE has no dispersion, so it binds large fragments too weakly, to the slab and to each other. A star marks what is adsorbed. Energies are electronic, with no zero-point energy unless they say so. PET-MAD ran with D3 dispersion. The slab is Al56Ni56, with its lowest 56 atoms held, in a cell of 1.64 nm² by 22.5 Å, with a dipole correction. Its k-mesh is 2×2 shifted for structures and 3×3 for energies, which are extrapolated from a Gaussian smearing of 0.2 eV. Each energy had a search for lower electronic states. rev-vdW-DF2's also tested for a magnet, and the other methods have spin only where it found one. In a bond or a structure the slab's atoms are marked (s) and the layer's (l), and z is from the slab's highest atom under the layer alone. Atoms count as bonded within 1.22 times the sum of their covalent radii plus 0.1 Å, and hollows of different stacking aren't told apart. Wavenumbers are with the slab held still, so by the reduced mass the stretch of a bond to one of its atoms is too low, by up to about half where that atom is much the lighter. The layer is held still too, so the stretch of a heavy atom's bond to one of its light atoms can be several times too low. The layer's copies are spectators, and whatever the equation names is added to them. Every structure has that same count, which stay whole on the slab but are arranged anew, and its energy is taken against the layer alone, as its own search arranged it, which needn't be the lowest way. What is added can squeeze the spectators into the rest of a small cell, which can cost more than on a wide face at this coverage. Only a metal atom that is added, bare or in a complex, may bond to spectators, and not if one of its ligands is their like. Any other bond to one counts as another species, and so as another step. Whether such a layer would form, or last at a process's temperature, isn't tested here.", "the_layer_alone_in_rev-vdW-DF2": {"copies_by_their_bonds": {"I to 1 Al and 2 Ni": 4, "I to 2 Al and 2 Ni": 2}}, "known_errors": ["Against 9 binding energies of H, O and small molecules on Ru, Rh and Ir, derived from measurements, the mean absolute error was 0.33 eV (29% of the mean size) in rev-vdW-DF2, 0.49 (43%) in r²SCAN+rVV10, 0.33 (29%) in optB88-vdW and 0.29 (25%) in RPBE. In rev-vdW-DF2, all of them were too strong. RPBE's error is mostly that of NH₃ and two alkanes, which it binds too weakly or not at all. In rev-vdW-DF2, 7 differences between them of over 0.2 eV (0.61 on average) were 25% off, and 100% had the right sign. So rev-vdW-DF2 missed our pass mark (0.2 eV and 25%, with differences under 50% off and 85% right in sign). Trends between faces are barely tested. No measured case had a halogen, a precursor or a large ligand, or was on Mo or a compound.", "In all 26 whole reactions that were checked against tabulated enthalpies (of metal halides, carbonyls and RuO₄), all four methods put the way from the gaseous precursor to the film too far uphill, by a mean 1.6 to 1.9 eV a molecule (47% to 57% of the mean size). Their spread doesn't show this error, and how it's shared among the steps is unknown.", "That check is of clean faces. Among spectators only two values were checked, water's binding among O on Ru and CO's barrier to burning among O on Rh (with 0.44 of a layer, against the measured 0.5), and the mean absolute error was 0.18 eV (20% of the mean size) in rev-vdW-DF2, 0.33 (37%) in r²SCAN+rVV10, 0.18 (21%) in optB88-vdW and 0.27 (30%) in RPBE. These are too few for a pass.", "A lower arrangement may exist. A fragment that is no step's reactant has seldom had such a start.", "Of 161 random states and tops on covered faces, a search twice as long from another seed found one lower by over 0.1 eV for 29 (18%), by 1.12 eV at most, and only a higher one for 25. It found one for 1 of the 2 that had none.", "In 14 random cases with no spin in the narrower cells, VASP's r²SCAN+rVV10 gave the saddles' heights over their two ends within 0.008 eV of this program's on average (1.0% of their mean size), and 0.04 eV at worst."], "search": "The learned potential PET-MAD relaxed 56 starts, and then 32 changes to the lowest. Another learned potential relaxed the lowest again. DFT relaxed 3 of the proposed structures.", "reaction": "Ni(solid) + 5 CH4(g) → Ni(Cp)* + 7.5 H2(g)", "its_energy_eV": {"covered": {"rev-vdW-DF2": 4.84, "r²SCAN+rVV10": 5.51, "optB88-vdW": 4.76, "RPBE": 6.18, "range": "1.42 eV, 27% of their mean size (0.75 eV without RPBE)", "signs": "agree"}, "clean": {"rev-vdW-DF2": 4.96, "r²SCAN+rVV10": 5.62, "optB88-vdW": 4.93, "RPBE": 6.16}}, "rise_from_the_clean_face_eV": {"rev-vdW-DF2": -0.12, "r²SCAN+rVV10": -0.11, "optB88-vdW": -0.16, "RPBE": 0.02, "range": "0.18 eV, 176% of their mean size (0.05 eV without RPBE)", "signs": "too near zero to tell"}, "in_rev-vdW-DF2": {"bonded": "Ni to 2 Al and 2 Ni", "bonded_on_the_clean_face": "Ni to 2 Al and 2 Ni", "bonds_to_the_slab_Å": {"Ni1–Ni(s)": [2.41, 2.41], "Ni1–Al(s)": [2.49, 2.5]}, "own_bonds_Å": {"Ni1–C2": 2.11, "Ni1–C4": 2.11, "C2–C4": 1.43, "Ni1–C6": 2.1, "C4–C6": 1.43, "Ni1–C8": 2.11, "C6–C8": 1.43, "Ni1–C10": 2.11, "C2–C10": 1.43, "C8–C10": 1.43}, "bader_charge_e": -0.55, "bader_charges_e": {"Ni1": -0.28, "C2": -0.1, "C4": -0.12, "C6": -0.1, "C8": -0.1, "C10": -0.1}, "work_function_eV": {"the_layer_alone": 4.33, "with_it": 4.27}, "wavenumbers_cm-1": "46 60 64 118 130 141 293 302 364 563 565 782 792 794 808 808 871 872 987 988 1032 1035 1103 1240 1319 1322 1400 1401 3120 3125 3134 3137 3146", "to_the_nearest_spectators_Å": ["H11–I(l) 3.31", "H9–I(l) 3.34", "H5–I(l) 3.51"], "structure_Å": "Ni1 0.00 0.00 1.64; C2 0.62 1.10 3.33; H3 1.23 2.00 3.30; C4 -0.81 1.04 3.29; H5 -1.48 1.90 3.26; C6 -1.20 -0.33 3.34; H7 -2.21 -0.71 3.32; C8 -0.01 -1.12 3.42; H9 0.03 -2.21 3.49; C10 1.12 -0.24 3.41; H11 2.16 -0.53 3.47; Al(s) 1.13 -1.62 0.10; Al(s) -1.12 1.58 0.08; Ni(s) 1.25 0.85 -0.23; Ni(s) -1.23 -0.90 -0.23; I(l) 4.85 -1.89 2.10; I(l) 0.19 -5.25 2.11; I(l) -4.79 1.79 2.10"}, "notes": ["Some of the clean face's values are from a cell of another width."], "run_times": ["a search for a fragment's layers with the learned potential PET-MAD (130 atoms): 2,833 s on 16 vCPUs (Intel Xeon).", "anneals by molecular dynamics, and relaxations with a learned potential, and not DFT (118 atoms): 108 s on one shared H100.", "relaxations with a learned potential, and not DFT, 2 runs (118 to 129 atoms): 1 to 2 s each on one shared H100.", "rev-vdW-DF2 relaxation of a slab in our DFT code, 7 runs (118 to 129 atoms): 103 to 655 s each on 16 vCPUs (AMD EPYC, Intel Xeon).", "rev-vdW-DF2 single point on a slab in our DFT code, with a search for lower electronic states, 3 runs (118 to 129 atoms): 126 to 476 s each on 16 vCPUs (AMD EPYC, Intel Xeon).", "a search for a fragment's poses with the learned potential PET-MAD (123 atoms): 615 s on 16 vCPUs (Intel Xeon).", "a search for a fragment's poses among spectators with the learned potential PET-MAD (129 atoms): 419 s on 16 vCPUs (Intel Xeon).", "r²SCAN+rVV10 single point on a slab in our DFT code, with a search for lower electronic states, 2 runs (118 to 129 atoms): 205 to 207 s each on 16 vCPUs (AMD EPYC).", "optB88-vdW single point on a slab in our DFT code, with a search for lower electronic states, 2 runs (118 to 129 atoms): 66 to 72 s each on 16 vCPUs (AMD EPYC).", "RPBE single point on a slab in our DFT code, with a search for lower electronic states, 2 runs (118 to 129 atoms): 58 to 102 s each on 16 vCPUs (AMD EPYC, Intel Xeon).", "rev-vdW-DF2 force constants of an adsorbate by finite differences in our DFT code, 2 runs (129 atoms): 962 to 1,200 s each on 16 vCPUs (AMD EPYC, Intel Xeon)."]}